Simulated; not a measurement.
{"formula": "Mn17S18", "space_group": "R-3m", "property": "band gap", "method": {"name": "HSE06, without phonons or spin–orbit coupling", "program": "dft", "known_error": "In our tests HSE06 left no gap in two magnets that are measured to have one of about 1 eV or more."}, "notes": ["The calculation keeps the crystal's symmetry, so it could miss a gap that needs orbitals or charges to order, or atoms to pair.", "The remaining notes are on the crystal's structure and ground state.", "Without a U, r²SCAN can turn an insulating sulfide or selenide with moments into a metal, as r²SCAN did GaV₄S₈ in our tests, though most such metals had no gap in HSE06 either.", "r²SCAN can give a metal moments that are too large, or that the real one lacks, and can choose the wrong order.", "r²SCAN's large moments on Mn made several metals' volumes over 5% too large in our tests."], "values": {"band_gap_eV": 0.0}, "structure": {"cell": {"a": 10.772, "c": 17.942}, "sites": [["Mn", "3a", 0, 0, 0], ["Mn", "6c", 0, 0, 0.1708], ["Mn", "6c", 0, 0, 0.3441], ["Mn", "18f", 0.3283, 0, 0], ["Mn", "18g", 0.3269, 0, 0.5], ["S", "18h", 0.1115, 0.8885, 0.252], ["S", "18h", 0.1142, 0.8858, 0.5863], ["S", "18h", 0.1101, 0.8899, 0.9148]], "relaxed_in": "r²SCAN", "starting_structure": "a guess, made by putting other elements into another crystal's structure, and relaxing or resizing it with learned potentials"}, "ground_state": {"method": "r²SCAN", "program": "dft", "energy_above_hull_meV_per_atom": 41, "band_gap_eV": 0.0, "magnetic_order": "ferrimagnetic"}, "notes_on_the_results": {"notes": ["It isn't counted as a half-metal in HSE06: the minority spin has a gap of 2.28 eV, but the Fermi level lies at or beyond its lower edge.", "The remaining notes are on the crystal's structure and ground state.", "The ground state's Fermi level lies about 0.4 eV below a gap of about 0.9 eV, with 2 holes between them for every 35 atoms."]}, "run_times": {"this_property": ["HSE06 single point with band energies, 2 runs (35 atoms, 32 k-points, bands at 3 k-points, spin-polarised): 2.9 to 4.1 min each on 32 vCPUs (Intel Xeon).", "PBEsol+U single point, 2 runs (35 atoms, 9 k-points, spin-polarised): 12 to 36 s each on 4 vCPUs.", "PBEsol+U search for the lowest filling of the orbitals (35 atoms, 9 k-points, spin-polarised, light settings): 23 s on 4 vCPUs (AMD EPYC).", "Together these used 3.8 vCPU-hours."]}}